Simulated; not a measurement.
{"formula": "Mg8Pt2Cu", "space_group": "Immm", "property": "orbital make-up of the electronic states", "method": {"name": "r²SCAN, with Löwdin's projections of the states", "program": "our DFT code", "known_error": "In our tests on 61 crystals, our DFT code and VASP agreed within 0.05 eV on a centre and 1 point on a share nine times in ten, but another choice of orbitals often changes a share by 10 to 60% of itself, and typically moves a centre by 0.1 eV, or by 0.3 for an early metal's d and 0.7 for a metal's p."}, "notes": ["Our DFT code projects the states on free atoms' orbitals, made orthogonal by Löwdin's method, and our own script averages over energy, so counts and shares are approximate.", "A shell's centre is the mean energy of the middle 80% of its filled states, over all its element's atoms, and its marks are the means around their 10% and 90% points. Its count includes its share of the bonds, so a formally empty shell has one too.", "Energies are from the Fermi level, and states are counted down to −12 eV. A shell may have gaps between its marks, so its centre is a mean and needn't be a level. Weight in a distant band can pull a mark far out, and the centre too.", "Densities of states are of both spins, and are converged to about 5%, except beside narrow peaks and in dips. Those at the Fermi level are averaged over about 0.1 eV, so beside a steep edge they take in its tail.", "These states are calculated without spin–orbit coupling, which would split Pt 5d."], "caution": "Some of these results are doubtful; see the notes after them.", "values": {"filled_shells": {"Pt 5d": {"electrons_per_atom": 9.5, "centre_eV": -3.43, "lower_mark_eV": -4.2, "upper_mark_eV": -2.5}, "Cu 3d": {"electrons_per_atom": 9.9, "centre_eV": -3.02, "lower_mark_eV": -3.5, "upper_mark_eV": -2.7}}, "states_at_the_fermi_level_per_eV_per_atom": 0.34, "mean_states_per_eV_per_atom_in_ranges_from_the_fermi_level": {"−1.5 to 0 eV": 0.34, "−0.3 to 0 eV": 0.32, "0 to 0.3 eV": 0.32, "0 to 1.5 eV": 0.27}, "shares_at_the_fermi_level_percent": {"Pt 5d": 7, "Cu 3d": 2, "the rest": 92}, "states_at_the_fermi_level_per_eV_per_atom_of_its_element": {"Pt 5d": 0.13, "Cu 3d": 0.061}}, "structure": {"cell": {"a": 4.384, "b": 7.42, "c": 12.343}, "sites": [["Mg", "4g", 0, 0.3148, 0], ["Mg", "4i", 0, 0, 0.1425], ["Mg", "8l", 0, 0.2168, 0.3399], ["Pt", "4j", 0.5, 0, 0.3057], ["Cu", "2b", 0, 0.5, 0.5]], "relaxed_in": "r²SCAN", "starting_structure": "a calculated one from the Alexandria database"}, "ground_state": {"method": "r²SCAN", "program": "our DFT code", "energy_above_hull_meV_per_atom": 57, "magnetic_order": "none"}, "notes_on_the_results": {"notes": ["Within 1.5 eV of the Fermi level the density of states, per eV and atom and averaged over about 0.1 eV, is highest (0.40) at −0.75 eV. Within 1.5 eV of the Fermi level it is lowest (0.20) at +1.30 eV.", "The rest of the states lies in shells that aren't named, such as most elements' outer s, or in no orbital, as between the atoms. At the Fermi level it is so large that the named shells are a poor description. Most metals' empty p shells aren't projected on, so their neighbours' counts and shares take in part of that weight."]}, "run_times": {"this_property": ["Our DFT code, r²SCAN single point with density of states (11 atoms, 9×9×9 k-mesh, 16×16×16 k-mesh for the density of states): 41 s on 16 vCPUs (AMD EPYC)."]}}